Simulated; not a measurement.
{"formula": "Pb2Fe(CN)6", "space_group": "P-3", "property": "refractive index and optical absorption", "method": {"name": "r²SCAN+rVV10 by independent particles, moved to HSE06's gap, without excitons, local fields, phonons or spin–orbit coupling", "program": "dft"}, "notes": ["Local fields would lower the index and the absorption most for light polarised perpendicular to its layers. In our tests on four layered semiconductors, that index less the one within the layers was 0.2 to 0.6 too high, so a large birefringence may be half the real one, and a small one many times too small or of the wrong sign. If p, d or f levels of Pb form a band edge, spin–orbit coupling mixes them, which can brighten a weak or forbidden transition, though not one that parity forbids, and can shrink the spread between polarisations.", "The onsets share the error of HSE06's gap. In our tests on eight compounds of Cr, Fe, Co or Ni without moments, HSE06's gap was always wider than the measured one, by 0.5 to 2.3 eV, about as much as it lay above plain r²SCAN's.", "Coordinates of k are in the reciprocal axes of the conventional cell.", "The remaining notes are on the crystal's structure and ground state.", "The gap in r²SCAN+rVV10 is typically 20 to 30% too narrow, by our tests.", "With spin–orbit coupling a gap in r²SCAN+rVV10 is usually too narrow, so it needn't be nearer the real one than the gap without."], "caution": "Some of these results are doubtful; see the notes after them.", "values": {"refractive_index_at_long_wavelengths": 2.0, "electronic_permittivity": 4.01, "refractive_index_at_589_nm": 2.06, "refractive_index_at_589_nm_by_polarisation": {"across c": 2.09, "along c": 1.99}, "birefringence_at_long_wavelengths": 0.089, "birefringence_at_589_nm": 0.097, "abbe_number": 26, "onset_of_direct_absorption_at_1_per_μm_eV": 4.8, "onset_above_band_gap_eV": 0.05, "onset_of_direct_absorption_at_10_per_μm_eV": 4.95, "direct_absorption_at_589_nm_per_μm": 0, "efficiency_of_an_ideal_solar_cell_0.5_μm_thick_by_direct_absorption_percent": 0.0}, "structure": {"cell": {"a": 7.121, "c": 5.27}, "sites": [["Pb", "2d", "1/3", "2/3", 0.3899], ["Fe", "1a", 0, 0, 0], ["C", "6g", 0.06, 0.2423, 0.8037], ["N", "6g", 0.0912, 0.3983, 0.6937]], "relaxed_in": "r²SCAN+rVV10", "starting_structure": "a calculated one from the Materials Project"}, "ground_state": {"method": "r²SCAN+rVV10", "program": "dft", "energy_above_hull_meV_per_atom": 207, "magnetic_order": "none"}, "notes_on_the_results": {"notes": ["The shift to HSE06's gap, of 1.03 eV, is probably set by d or f levels. It would then be false for the other transitions, and this spectrum far from the real one.", "Every transition is moved up by 1.03 eV, which makes the least direct gap 4.77 eV, as in HSE06. That is also its band gap, to within 0.02 eV.", "The transition across r²SCAN+rVV10's least direct gap, at a point near k = (0.47, −0.41, 0.05), is weak: its Kane energy 2|p|²/m is 0.13 eV, as a mean over polarisations (0.03 across c and 0.34 along c). The first transition at that point whose mean Kane energy is 1 eV or more lies 1.36 eV higher.", "Some polarisation reaches 1 per μm at 4.77 eV, and at 4.85 eV all of them do, a spread of 0.08 eV. By axis, it is first reached at 4.85 eV across c and 4.77 eV along c.", "Up to 12 eV, the mean ε₂, smoothed by 0.1 eV, has 5 peaks, of which the lowest in energy and the most prominent are 3.4 at 5.2 eV, 6.9 at 7.2 eV, 6.9 at 8.0 eV and 6.0 at 9.3 eV.", "Spin–orbit coupling, which is left out, narrows the least direct gap by 0.49 eV, and may move the onsets by as much.", "If this gap lies between the filled and the empty d levels of Fe, HSE06 may overstate it, since in pyrite it sets such levels over 1 eV farther apart than GW does (Zhang and Jiang, 2021, Front. Chem. 9, 747972). The onsets would then be too high, and the index too low."], "on_the_method": {"known_error": "In our test on pyrite, in which so large a shift was set by d levels, this method put the edge of absorption over 1 eV too high."}}, "run_times": {"this_property": ["HSE06 single point with band energies (15 atoms, 36 k-points, bands at 5 k-points): 22 s on 16 vCPUs (AMD EPYC).", "r²SCAN+rVV10 single point with independent-particle optics, 2 runs (15 atoms, 96 k-points): 25 s (1 k-point for the optics, 33 empty bands) and 6.7 min (54 empty bands, k·p interpolation between the k-points) on 4 vCPUs (AMD EPYC).", "Together these used 34 vCPU-minutes."]}}